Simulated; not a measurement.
{"formula": "Mg11Co2", "space_group": "I-43m", "property": "magnetic ground state among collinear orders", "method": {"name": "r²SCAN", "program": "dft", "known_error": "On metals of V to Ni other than oxides and halides in our tests, it told rightly whether a magnet has a net moment or is an antiferromagnet in 82 of 96, made strong magnets' net moments 14% too large on average, and gave moments to 13 of 22 that have no magnetic order. Its competing phases and elements may have used any of our builds. Put on one zero, their energies agreed within 0.13 meV per atom in nine of ten, but about one magnetic run in fifty ended in another state."}, "notes": ["The moments are spins alone, and a site's is that within a sphere whose radius is about 0.4 of its atom's shortest bond.", "r²SCAN puts the magnetic metals Cr, Fe and Co too low in energy beside many of their compounds, so one that has been made can seem unstable, most of all where that element is among its competing phases.", "Plain r²SCAN's moments in the antiferromagnetic metals that we tested were about right where the measured ones are large, but 1 to 2 μB too high where those are about 2 μB or less. Plain r²SCAN also gives moments, small or large, to many metals that have no magnetic order."], "caution": "Some of these results are doubtful; see the notes after them.", "values": {"magnetic_order": "antiferromagnetic", "kind_of_order_is_decided_in_this_method": true, "net_moment_μB_per_formula_unit": 0.0, "site_moments_μB": {"Co": [1.63, -1.63]}, "list_of_orders": [{"order": "the ground state's order (spins opposed in 2/3 of the Co–Co pairs at 4.70 Å and 2/3 at 5.59 Å)", "energy_meV_per_magnetic_atom": -34}, {"order": "spins opposed in half of the Co–Co pairs at 4.70 Å and half at 5.59 Å", "energy_meV_per_magnetic_atom": -23}, {"order": "spins opposed in 2/3 of the Co–Co pairs at 4.70 Å and 1/3 at 5.59 Å", "energy_meV_per_magnetic_atom": -17.6}, {"order": "parallel spins", "energy_meV_per_magnetic_atom": 0}]}, "structure": {"cell": {"a": 10.076}, "sites": [["Mg", "8c", 0.1011, 0.1011, 0.1011], ["Mg", "12e", 0.3508, 0, 0], ["Mg", "24g", 0.1965, 0.1965, 0.5564], ["Co", "8c", 0.3357, 0.3357, 0.3357]], "relaxed_in": "r²SCAN", "starting_structure": "a guess, made by putting other elements into another crystal's structure, and relaxing or resizing it with learned potentials"}, "ground_state": {"method": "r²SCAN", "program": "dft", "energy_above_hull_meV_per_atom": 90}, "notes_on_the_results": {"notes": ["By their coarse meshes of k-points, the list's energies can be several meV off.", "Spins are opposed in 2/3 of the Co–Co pairs at 4.68 Å and in 2/3 at 5.60 Å. The spins form alternating (100) layers, 1.7 to 3.3 Å apart.", "This is the lowest state found from six collinear starts. The list's distances and energies, per Co, are from rougher runs with fewer k-points, on the structure to which parallel spins first relaxed. With the two compared states relaxed and with the full k-points, this state lies 24 meV per Co below parallel spins. The list leaves out further states, from +4.6 up.", "Parallel spins gain 13.9 meV per Co by a distortion that changes the crystal's symmetry, to which an opposed order led, and the comparison allows for that.", "In its magnetic order, a distortion strains the crystal by up to 0.2% and shifts atoms by up to 0.03 Å, which is averaged out in the structure that is given."]}}